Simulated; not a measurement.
{"formula": "AlOCl", "space_group": "Pca2_1", "property": "orbital make-up of the electronic states", "method": {"name": "r²SCAN+rVV10, with Löwdin's projections of the states", "program": "our DFT code", "known_error": "In our tests on 61 crystals, our DFT code and VASP agreed within 0.05 eV on a centre and 1 point on a share nine times in ten, but another choice of orbitals often changes a share by 10 to 60% of itself, and typically moves a centre by 0.1 eV, or by 0.3 for an early metal's d and 0.7 for a metal's p."}, "notes": ["Our DFT code projects the states on free atoms' orbitals, made orthogonal by Löwdin's method, and our own script averages over energy, so counts and shares are approximate.", "A shell's centre is the mean energy of the middle 80% of its filled states, over all its element's atoms, and its marks are the means around their 10% and 90% points. Its count includes its share of the bonds, so a formally empty shell has one too.", "What a shell has below the lowest energy that is counted, as in the 2s bands of N, O and F, is left out, so its count can be short.", "Energies are from the valence-band top, and states are counted down to −12 eV. A shell may have gaps between its marks, so its centre is a mean and needn't be a level. Weight in a distant band can pull a mark far out, and the centre too.", "The shares of the highest filled and the lowest empty state are means over any states that are degenerate with them. Those within 0.3 eV can differ, since a flatter band nearby can outweigh that state.", "The remaining notes are on the crystal's structure and ground state.", "The gap in r²SCAN+rVV10 is typically 20 to 30% too narrow, by our tests."], "caution": "Some of these results are doubtful; see the notes after them.", "structure": {"cell": {"a": 5.491, "b": 8.154, "c": 4.918}, "sites": [["Al", "4a", 0.0884, 0.0986, 0], ["O", "4a", 0.1266, 0.0405, 0.3472], ["Cl", "4a", 0.006, 0.6637, 0.3947]], "relaxed_in": "r²SCAN+rVV10", "starting_structure": "a calculated one from the Materials Cloud three-dimensional crystals database, as copied in the data set Massive Atomic Diversity"}, "values": {"filled_shells": {"Al 3p": {"electrons_per_atom": 0.7, "centre_eV": -3.98, "lower_mark_eV": -6.6, "upper_mark_eV": -1.0}, "O 2p": {"electrons_per_atom": 5.2, "centre_eV": -4.45, "lower_mark_eV": -6.8, "upper_mark_eV": -2.4}, "Cl 3p": {"electrons_per_atom": 5.4, "centre_eV": -1.27, "lower_mark_eV": -2.8, "upper_mark_eV": -0.3}}, "shares_within_0.3_eV_of_the_valence_band_top_percent": {"Cl 3p": 95, "Al 3p": 2, "O 2p": 2, "the rest": 1}, "shares_within_0.3_eV_of_the_conduction_band_bottom_percent": {"Cl 3p": 10, "Al 3p": 6, "O 2p": 1, "the rest": 83}, "shares_of_the_highest_filled_state_percent": {"Cl 3p": 95, "O 2p": 3, "Al 3p": 2, "the rest": 1}, "shares_of_the_lowest_empty_state_percent": {"Cl 3p": 10, "Al 3p": 1, "the rest": 89}}, "ground_state": {"method": "r²SCAN+rVV10", "program": "our DFT code", "energy_above_hull_meV_per_atom": 40, "magnetic_order": "none"}, "notes_on_the_results": {"notes": ["The rest of the states lies in shells that aren't named, such as most elements' outer s, or in no orbital, as between the atoms. At the conduction-band bottom it is so large that the named shells are a poor description.", "The remaining notes are on the crystal's structure and ground state.", "Another structure of this formula, one from the Materials Project in space group Pmmn, lies 35 meV per atom below the crystal."]}, "run_times": {"this_property": ["Our DFT code, r²SCAN+rVV10 single point with density of states (12 atoms, 75 k-points, 770-point k-mesh for the density of states): 19 s on 16 vCPUs (AMD EPYC)."]}}